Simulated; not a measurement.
{"formula": "Y12Co6Te", "space_group": "Im-3", "property": "relaxed structure and formation energy", "method": {"name": "r²SCAN", "program": "dft", "known_error": "On magnetic metals in our tests, it missed measured formation enthalpies by 0.08 eV per atom and volumes by 2% on average. Its competing phases and elements may have used any of our builds. Put on one zero, their energies agreed within 0.13 meV per atom in nine of ten, but about one magnetic run in fifty ended in another state."}, "notes": ["A learned potential took the relaxation's first steps, and DFT finished it. No distortion of lower symmetry was looked for, except any that an order of spins or orbitals brings, so the crystal may be unstable against one.", "The values with spin–orbit coupling rest on a further run, with no atom moved and the spins started along c. All the others leave it out.", "The hull is built from a list of measured and predicted phases of these elements, in the same method. Most of those were relaxed by a learned potential and then loosely by DFT, which in a few left the potential's cell as it was.", "In our tests the cohesive energies of 22 transition metals missed by 0.4 eV per atom on average, and a compound carries its elements' errors in proportion.", "The states at the Fermi level are averaged over about 0.1 eV.", "The formation energy is relative to hcp Y (ferromagnetic in r²SCAN, unlike the real metal; the moments lower that metal by about 40 meV per Y atom), ferromagnetic fcc Co (lower in r²SCAN than its usual form) and trigonal Te.", "Our list of phases has no other structure of this formula, so none was compared.", "r²SCAN can give a metal moments that are too large, or that the real one lacks, and can choose the wrong order."], "structure": {"cell": {"a": 9.754}, "sites": [["Y", "24g", 0, 0.1959, 0.306], ["Co", "12e", 0.1109, 0, 0.5], ["Te", "2a", 0, 0, 0]], "relaxed_in": "r²SCAN", "before_relaxation": {"source": "a calculated one from the Alexandria database", "space_group": "Im-3", "cell": {"a": 9.745}, "sites": [["Y", "24g", 0, 0.1977, 0.3065], ["Co", "12e", 0.1118, 0, 0.5], ["Te", "2a", 0, 0, 0]]}}, "values": {"formation_energy_eV_per_atom": -0.214, "energy_above_hull_meV_per_atom": 31, "cohesive_energy_eV_per_atom": 4.43, "band_gap_eV": 0.0, "states_at_fermi_level_per_eV_per_atom": 0.57, "unenhanced_sommerfeld_coefficient_mJ_per_K2_per_mol_of_atoms": 1.35, "density_g_per_cm3": 5.54, "volume_Å3_per_atom": 24.42, "magnetic_order": "ferromagnetic", "kind_of_order_is_decided_in_this_method": true, "net_moment_μB_per_formula_unit": 1.96, "formation_energy_with_spin_orbit_eV_per_atom": -0.214, "band_gap_with_spin_orbit_eV": 0.0, "states_at_fermi_level_with_spin_orbit_per_eV_per_atom": 0.59, "dimensions_of_bonding": 3, "is_polar": false, "nearest_neighbours_Å": {"Co–Co": 2.16, "Y–Co": 2.67, "Y–Te": 3.54}, "neighbours": {"Y": "3 Co (1 at 2.67 and 2 at 2.90 Å), 4 Y at 3.52 Å and 1 Te at 3.54 Å [1 more Co at 3.52 Å]", "Co": "1 Co at 2.16 Å and 6 Y (2 at 2.67 and 4 at 2.90 Å)", "Te": "12 Y at 3.54 Å [TeY₁₂ icosahedron]"}, "lowest_mixture_of_other_formulas": [{"formula": "YCo", "space_group": "R-3m", "share_of_atoms": 0.526, "formation_energy_eV_per_atom": -0.116, "structure_is_from": "the Materials Project"}, {"formula": "Y5Co2Te2", "space_group": "Cmcm", "share_of_atoms": 0.237, "formation_energy_eV_per_atom": -0.779, "structure_is_from": "the Materials Project"}, {"formula": "Y", "share_of_atoms": 0.237}], "energy_above_that_mixture_meV_per_atom": 31}, "notes_on_the_results": {"notes": ["The relaxed crystal is itself among the listed phases, one from Alexandria."]}, "run_times": {"relaxation_and_ground_state": ["The learned potential PET-OMat, first guess at the structure, which DFT may not use (19 atoms): 7 s on 4 vCPUs (Intel Xeon).", "r²SCAN single point, 3 runs (19 atoms): from 14 s (5×5×5 k-mesh, light settings) to 38 s (6×6×6 k-mesh) on 4 vCPUs, summing to 67 s.", "r²SCAN single point, 10 runs (spin-polarised): from 10 s (19 atoms, 5×5×5 k-mesh, light settings) to 94 s (38 atoms, 108 k-points) on 16 vCPUs, summing to 6.7 min.", "r²SCAN relaxation, 5 runs (5 steps): from 11 s (19 atoms, 5×5×5 k-mesh) to 62 s (38 atoms, 54 k-points, spin-polarised) on 16 vCPUs (AMD EPYC), summing to 3.1 min.", "r²SCAN single point (38 atoms, 54 k-points, spin-polarised, light settings): 2.2 min on 16 vCPUs (AMD EPYC).", "r²SCAN single point with band energies (19 atoms, 6×6×6 k-mesh, bands at 35 k-points, spin-polarised): 41 s on 16 vCPUs (Intel Xeon).", "r²SCAN single point with density of states (19 atoms, 4×4×4 k-mesh, 8×8×8 k-mesh for the density of states, spin-polarised): 15 s on 16 vCPUs (AMD EPYC).", "r²SCAN+SOC single point with density of states (19 atoms, 4×4×4 k-mesh, 8×8×8 k-mesh for the density of states): 2.3 min on 16 vCPUs (AMD EPYC).", "Together these used 4.1 vCPU-hours."]}}